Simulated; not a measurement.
{"material": "amorphous SiO₂/largely crystalline HfO₂ with an oxide layer of 75% Zr and 25% Pr", "family": "dipole layers between amorphous silica and largely crystalline hafnia", "design": {"dopant": "Pr", "codopant": "Zr", "share": 75}, "added_cations_1e14_per_cm2": {"Pr": 1.81, "Zr": 5.44}, "method": "Learned potentials made this structure. NEP89 quenched the two films, and PET-MAD relaxed them, and then, with every mass set to 25 u, melted the middle of the stack at 5000 K, held it at 3200 K for 4.5 ps, cooled it to 1400 K in 9 ps and then to 100 K, and relaxed it. r²SCAN in our DFT code at 500 eV (PAW, Γ point, dipole correction) then relaxed it for up to 12 steps, towards 0.12 eV/Å. Atoms tagged 0 stayed where the potentials put them, and those tagged 2 moved as one body. The undoped stacks' and crystalline oxides' values were calculated beforehand in our DFT code, with the same PAW files. A threshold shift is the vacuum step of a blank, which is the same stack with a layer of HfO₂, less this stack's. The learned potential is poor for open 4f shells, so it melted La in place of Pr, and only the DFT relaxation tells the two apart. There Pr is trivalent, with its 4f electrons held in the core, so their levels are left out of the gap.", "check_against_measurements": "This method missed its check: for six elements, differences between mean shifts were 0.32 V off, where 0.25 was allowed and predicting no change gives 0.44. That supports a large change's direction, and not its size. The other quantities are unchecked. No measured shift was compared for Pr. No measured shift was compared for Zr.", "limits": "There is no silicon channel, gate metal or fixed charge, and the layer was put at the interface by hand. The potentials have no explicit long-range electrostatics. PET-MAD's energies favour large dipoles more than r²SCAN's do, so it probably exaggerates differences between layers. The slab's free faces can set its gap. The melt's height is fixed by an assumed volume for each oxide, which the added thickness mostly repeats.", "note": "This is one small glass. Its step scatters from glass to glass by 0.6 to 1.2 V, depending on the layer, so only the mean of many is a prediction. A state's shares are as our DFT code divides it among the atoms, and another division would give other shares.", "caution": "Some of these results are doubtful; see the notes after them.", "zero_of_the_shifts": "The blank only adds HfO₂ to HfO₂, which should shift nothing, yet its vacuum step lies 0.26 ± 0.05 V from that of the stack with no layer, for an unknown cause. So the zero of these shifts is unsure by about that much, and those from the blank were mostly more negative than the measured ones.", "threshold_shift_of_all_cells_V": {"mean": -0.261, "standard_error": 0.068, "cells": 128, "mean_from_the_stack_with_no_layer": 0.004}, "r2SCAN": {"vacuum_step_hafnia_less_silica_eV": -0.608, "slab_gap_eV": 3.563, "highest_filled_state_shares": {"Si": 0.01, "O": 0.95, "Hf": 0.03, "Pr": 0.0, "Zr": 0.01}, "lowest_empty_state_shares": {"Si": 0.47, "O": 0.53, "Hf": 0.0, "Pr": 0.0, "Zr": 0.0}, "threshold_shift_V": -1.257, "largest_force_left_eV_per_angstrom": 0.104, "dopants": {"Pr": {"effective_coordination_number": 4.71, "oxygen_bond_angstrom": 2.408, "share_of_its_oxygens_on_Si": 0.78, "share_of_its_oxygens_on_Hf": 0.44}, "Zr": {"effective_coordination_number": 5.37, "oxygen_bond_angstrom": 2.089, "share_of_its_oxygens_on_Si": 0.35, "share_of_its_oxygens_on_Hf": 0.62}}, "Si_O_Si_bridges": 38, "oxygens_on_one_Si": 19, "O_O_bonds": 0}, "structure_from_the_learned_potentials": {"cell_angstrom": [10.5, 10.5, 29.0], "elements": "Si O O O O Si O Si O O O O O O O O Si O O O O Si Si O Si Si Si Si O O O O O O O O O Si O O O Si Si O O O Si O Si Si Si Si O O Si O O O O O O O Si Si O O Si Si O Si O O O O O O O Hf O O O O O O Hf Hf Hf Hf Hf Hf Hf O O Hf Hf Hf Hf Hf Hf Hf Hf Hf Hf O O O O O Hf O O O Hf O O Hf O O O O O O O O O O O O O Hf O O Hf O O O O O Hf O O O O O Pr O O O O O Zr O O Zr Pr O O Zr O O O O Zr Zr O O Zr", "tags": "00000110011001011111111110001000100000011011111001110100100101001111111022111212111212111222212111111221221221112122111222122212221122221112211211111111111111111111111", "positions_angstrom": [[9.438, 1.567, 7.176], [3.667, 6.087, 7.335], [10.252, 8.343, 5.555], [7.912, 2.169, 7.329], [0.241, 3.894, 8.457], [4.447, 0.416, 15.724], [8.871, 5.848, 15.218], [0.986, 3.529, 7.084], [6.335, 0.138, 7.09], [0.192, 5.013, 10.927], [3.372, 0.213, 11.514], [3.45, 8.221, 8.859], [4.907, 9.695, 5.198], [1.704, 2.06, 10.262], [9.073, 8.654, 8.055], [4.602, 3.732, 13.244], [1.782, 6.603, 14.63], [2.871, 3.782, 15.147], [1.504, 5.935, 13.126], [9.274, 9.468, 13.184], [4.855, 9.21, 13.124], [6.163, 7.493, 10.515], [8.951, 3.234, 14.117], [9.084, 8.169, 16.566], [10.297, 5.079, 9.417], [6.342, 1.71, 7.446], [2.511, 9.424, 8.268], [1.383, 8.343, 5.759], [3.508, 9.584, 15.502], [2.467, 2.821, 7.206], [5.47, 8.047, 7.139], [5.261, 2.635, 6.629], [6.601, 3.442, 11.166], [9.355, 0.16, 6.395], [1.267, 4.969, 6.41], [10.402, 2.577, 6.32], [9.43, 6.233, 8.795], [3.481, 10.419, 5.61], [10.253, 1.352, 8.57], [1.692, 10.184, 9.387], [5.45, 6.627, 9.307], [2.72, 5.62, 6.089], [9.543, 0.341, 14.039], [7.484, 3.921, 13.956], [6.053, 1.861, 9.033], [6.077, 6.544, 11.798], [2.929, 1.83, 11.304], [7.583, 8.795, 5.81], [6.082, 9.27, 6.275], [5.757, 2.196, 10.594], [4.91, 10.043, 11.75], [9.157, 7.801, 9.415], [2.229, 6.995, 5.325], [10.395, 0.372, 11.105], [9.071, 9.065, 6.466], [2.196, 9.582, 5.04], [0.67, 0.358, 14.172], [1.453, 8.596, 7.365], [3.56, 4.339, 5.422], [7.711, 7.774, 10.108], [3.37, 10.364, 7.251], [10.411, 8.053, 10.33], [4.518, 7.212, 8.148], [3.714, 2.834, 6.109], [9.191, 3.302, 15.742], [7.167, 8.347, 14.662], [3.446, 2.859, 13.967], [0.038, 5.452, 12.57], [5.887, 0.837, 11.523], [0.657, 0.891, 9.83], [4.175, 2.6, 10.646], [3.457, 1.497, 5.179], [0.264, 9.825, 21.933], [3.768, 2.051, 22.142], [0.012, 0.738, 17.995], [0.461, 8.674, 18.339], [5.504, 8.698, 20.244], [7.267, 0.579, 23.522], [5.428, 3.417, 20.226], [7.263, 9.825, 21.935], [5.914, 5.991, 14.476], [5.583, 8.46, 16.628], [2.007, 3.527, 20.305], [5.515, 6.986, 23.953], [7.358, 4.756, 19.788], [3.766, 0.577, 23.521], [7.37, 9.592, 16.451], [7.243, 10.0, 19.815], [5.071, 8.036, 14.73], [2.015, 8.416, 22.418], [9.016, 3.169, 22.438], [9.014, 4.543, 23.907], [2.017, 1.729, 23.957], [9.143, 7.45, 18.541], [5.516, 8.416, 22.418], [0.338, 10.185, 19.788], [10.07, 4.951, 16.658], [3.737, 10.123, 19.859], [5.289, 7.487, 18.395], [3.688, 4.703, 19.869], [1.983, 7.372, 18.874], [7.265, 5.835, 23.532], [3.765, 5.836, 23.532], [4.266, 0.95, 17.268], [9.015, 6.985, 23.953], [5.514, 9.79, 23.885], [9.056, 8.717, 20.2], [2.013, 4.543, 23.906], [5.516, 3.168, 22.438], [3.819, 3.585, 18.163], [5.584, 3.519, 16.296], [5.47, 0.732, 19.716], [0.265, 5.835, 23.531], [3.57, 8.671, 18.422], [3.763, 4.576, 21.953], [0.266, 0.579, 23.521], [8.988, 0.738, 20.098], [8.94, 1.745, 13.516], [3.457, 6.115, 18.168], [0.264, 4.577, 21.951], [5.515, 4.544, 23.906], [7.266, 4.578, 21.952], [1.982, 8.704, 20.386], [0.266, 2.054, 22.142], [9.018, 9.788, 23.886], [2.014, 6.985, 23.951], [8.25, 5.61, 17.666], [3.766, 7.299, 22.136], [0.264, 7.299, 22.134], [9.016, 8.414, 22.418], [0.348, 6.147, 18.279], [7.452, 0.583, 17.981], [2.017, 3.168, 22.438], [9.016, 1.728, 23.96], [7.265, 7.298, 22.135], [7.267, 2.053, 22.143], [2.097, 0.653, 19.744], [9.073, 3.392, 20.289], [0.299, 4.684, 19.882], [5.518, 1.728, 23.96], [2.016, 9.79, 23.886], [7.265, 8.447, 18.411], [6.025, 0.202, 15.449], [3.761, 9.824, 21.933], [1.142, 9.988, 16.209], [5.395, 8.924, 10.655], [1.213, 5.662, 15.819], [1.995, 5.992, 20.272], [8.98, 5.976, 20.052], [5.64, 5.965, 17.011], [7.02, 5.002, 15.912], [0.884, 7.99, 14.629], [8.989, 0.018, 15.532], [9.032, 7.75, 14.487], [0.838, 9.111, 12.092], [10.061, 4.088, 13.275], [3.905, 1.472, 14.623], [9.05, 2.018, 18.54], [9.559, 6.701, 12.728], [2.465, 2.451, 12.722], [10.424, 3.597, 18.145], [3.37, 6.77, 14.955], [3.967, 4.779, 16.494], [5.452, 2.305, 18.279], [7.298, 3.245, 18.36], [5.681, 5.926, 19.709], [6.126, 4.742, 12.681]]}, "structure_after_r2SCAN": {"cell_angstrom": [10.5, 10.5, 29.0], "elements": "Si O O O O Si O Si O O O O O O O O Si O O O O Si Si O Si Si Si Si O O O O O O O O O Si O O O Si Si O O O Si O Si Si Si Si O O Si O O O O O O O Si Si O O Si Si O Si O O O O O O O Hf O O O O O O Hf Hf Hf Hf Hf Hf Hf O O Hf Hf Hf Hf Hf Hf Hf Hf Hf Hf O O O O O Hf O O O Hf O O Hf O O O O O O O O O O O O O Hf O O Hf O O O O O Hf O O O O O Pr O O O O O Zr O O Zr Pr O O Zr O O O O Zr Zr O O Zr", "tags": "00000110011001011111111110001000100000011011111001110100100101001111111022111212111212111222212111111221221221112122111222122212221122221112211211111111111111111111111", "positions_angstrom": [[9.438, 1.567, 7.176], [3.667, 6.087, 7.335], [10.252, 8.343, 5.555], [7.912, 2.169, 7.329], [0.241, 3.894, 8.457], [4.46, 0.439, 15.593], [8.877, 5.814, 15.165], [0.986, 3.529, 7.084], [6.335, 0.138, 7.09], [0.205, 5.004, 10.916], [3.374, 0.208, 11.456], [3.45, 8.221, 8.859], [4.907, 9.695, 5.198], [1.743, 2.063, 10.178], [9.073, 8.654, 8.055], [4.533, 3.824, 13.171], [1.788, 6.593, 14.606], [2.826, 3.708, 15.111], [1.503, 5.888, 13.124], [9.31, 9.431, 13.122], [4.821, 9.169, 13.05], [6.182, 7.497, 10.489], [8.937, 3.197, 14.09], [9.007, 8.086, 16.518], [10.308, 5.086, 9.41], [6.342, 1.71, 7.446], [2.511, 9.424, 8.268], [1.383, 8.343, 5.759], [3.505, 9.615, 15.402], [2.467, 2.821, 7.206], [5.47, 8.047, 7.139], [5.261, 2.635, 6.629], [6.626, 3.425, 11.163], [9.355, 0.16, 6.395], [1.267, 4.969, 6.41], [10.402, 2.577, 6.32], [9.43, 6.233, 8.795], [3.481, 10.419, 5.61], [10.253, 1.352, 8.57], [1.682, 10.168, 9.387], [5.457, 6.621, 9.296], [2.72, 5.62, 6.089], [9.565, 0.3, 13.985], [7.469, 3.887, 13.938], [6.06, 1.846, 9.028], [6.104, 6.556, 11.776], [2.939, 1.831, 11.248], [7.583, 8.795, 5.81], [6.082, 9.27, 6.275], [5.779, 2.185, 10.588], [4.91, 10.035, 11.702], [9.177, 7.798, 9.413], [2.229, 6.995, 5.325], [10.429, 0.424, 11.118], [9.071, 9.065, 6.466], [2.196, 9.582, 5.04], [0.69, 0.351, 14.092], [1.453, 8.596, 7.365], [3.56, 4.339, 5.422], [7.725, 7.779, 10.094], [3.37, 10.364, 7.251], [10.431, 8.047, 10.324], [4.518, 7.212, 8.148], [3.714, 2.834, 6.109], [9.214, 3.272, 15.706], [7.166, 8.337, 14.574], [3.433, 2.87, 13.885], [0.039, 5.41, 12.554], [5.895, 0.824, 11.508], [0.669, 0.901, 9.819], [4.202, 2.595, 10.621], [3.457, 1.497, 5.179], [0.22, 9.839, 21.86], [3.724, 2.065, 22.068], [-0.0, 0.759, 17.931], [0.432, 8.689, 18.23], [5.455, 8.702, 20.171], [7.223, 0.593, 23.449], [5.384, 3.418, 20.15], [7.219, 9.839, 21.862], [5.938, 5.983, 14.424], [5.569, 8.462, 16.563], [1.965, 3.531, 20.23], [5.471, 7.0, 23.88], [7.324, 4.746, 19.708], [3.722, 0.592, 23.447], [7.366, 9.573, 16.402], [7.208, 10.016, 19.74], [5.092, 8.021, 14.664], [1.971, 8.43, 22.344], [8.972, 3.184, 22.364], [8.97, 4.558, 23.834], [1.972, 1.743, 23.884], [9.1, 7.449, 18.49], [5.472, 8.43, 22.344], [0.307, 10.189, 19.707], [10.055, 4.95, 16.605], [3.701, 10.112, 19.795], [5.246, 7.495, 18.322], [3.641, 4.702, 19.794], [1.938, 7.375, 18.797], [7.22, 5.85, 23.459], [3.721, 5.85, 23.458], [4.235, 1.012, 17.112], [8.97, 6.999, 23.88], [5.47, 9.804, 23.811], [9.034, 8.728, 20.126], [1.969, 4.558, 23.833], [5.472, 3.182, 22.365], [3.775, 3.597, 18.089], [5.53, 3.536, 16.209], [5.425, 0.721, 19.591], [0.221, 5.849, 23.457], [3.524, 8.682, 18.334], [3.719, 4.59, 21.879], [0.222, 0.593, 23.448], [8.95, 0.744, 20.024], [8.905, 1.697, 13.513], [3.422, 6.121, 18.108], [0.22, 4.591, 21.878], [5.471, 4.558, 23.833], [7.222, 4.592, 21.878], [1.932, 8.704, 20.305], [0.222, 2.068, 22.069], [8.974, 9.802, 23.812], [1.97, 6.999, 23.878], [8.212, 5.582, 17.61], [3.721, 7.313, 22.063], [0.22, 7.313, 22.061], [8.972, 8.429, 22.345], [0.298, 6.153, 18.226], [7.449, 0.565, 17.895], [1.973, 3.182, 22.364], [8.972, 1.742, 23.886], [7.221, 7.313, 22.062], [7.223, 2.068, 22.07], [2.073, 0.648, 19.662], [9.024, 3.396, 20.216], [0.26, 4.69, 19.816], [5.474, 1.742, 23.887], [1.972, 9.805, 23.813], [7.228, 8.451, 18.359], [6.037, 0.162, 15.365], [3.716, 9.838, 21.86], [1.194, 10.042, 16.16], [5.411, 8.928, 10.603], [1.242, 5.671, 15.819], [1.956, 6.001, 20.196], [8.929, 5.982, 19.993], [5.594, 5.974, 16.926], [6.996, 4.983, 15.887], [0.911, 7.989, 14.593], [9.048, -0.087, 15.478], [9.029, 7.734, 14.437], [0.882, 9.143, 12.078], [10.046, 4.036, 13.229], [4.013, 1.479, 14.434], [9.023, 2.019, 18.464], [9.559, 6.66, 12.708], [2.443, 2.456, 12.651], [10.393, 3.6, 18.094], [3.382, 6.74, 14.91], [3.916, 4.797, 16.417], [5.399, 2.321, 18.185], [7.254, 3.235, 18.263], [5.661, 5.926, 19.61], [6.126, 4.749, 12.655]]}, "notes_on_the_results": {"known_limit": "Where our DFT code holds a lanthanide's 4f shell in the core, it uses pslibrary's PAW files with an added f projector. That projector was set by agreement with VASP, so a repeat in VASP isn't wholly independent. "}, "run_times": ["melt and quench of 2 cells with the learned potential PET-MAD, 64 runs (167 atoms): 2,138 to 7,939 s each on 4 vCPUs (AMD EPYC, Intel Xeon).", "r²SCAN relaxation in our DFT code, 128 runs (167 atoms): 136 to 1,283 s each on 16 vCPUs (AMD EPYC, Intel Xeon).", "HSE06 single point in our DFT code, 4 runs (167 atoms): 531 to 1,352 s each on 16 vCPUs (AMD EPYC, Intel Xeon)."]}